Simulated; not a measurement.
{"molecule": "Ge(CF3)", "what": "The cross section and rate for the ionisation of (trifluoromethyl)germanium by electrons, with its polarisability, in the gas", "formula": "CF3Ge", "ligands": {"CF3": "trifluoromethyl"}, "about": "Each species is calculated as one molecule in vacuum, in its lowest form found. Molecules are chosen to fill series, and some have never been made.", "series": ["The ions of M(CF3), in the gas", "The ions of GeX, in the gas", "The ions of GeHₙ(CF3), in the gas", "The ions of GeMeₙ(CF3), in the gas"], "method": {"structure": "The lowest form found of the neutral, a doublet, from starts that the learned potential OrbMol-v2 proposed. It was relaxed in ωB97X-D3(BJ), in PySCF.", "cross_section": "The binary-encounter-Bethe (BEB) model of Kim and Rudd (Phys. Rev. A 50, 3954), a formula with no fitted constant, on the binding and kinetic energies of Hartree–Fock orbitals from PySCF 2.15.1. Those are in def2-TZVP. The level with the largest share (96%) of the orbital that ωB97X-D3(BJ)'s ion lacks is moved to ωB97M-V's vertical ionisation energy, as is any that lies above that, and the others keep Hartree–Fock's energies, which are often too deep. The rates depend strongly on those levels, so they're rougher than the peak. It's the total over all the ions that a collision gives, but leaves out excitation followed by autoionisation. Orbitals of like energies are listed together. Atoms beyond Ne have that basis uncontracted, and SBKJC core potentials, after Huo and Kim (Chem. Phys. Lett. 319, 576). Ionisation from those cores is left out.", "on_G₀W₀'s_levels": "The same sum, on ωB97X-D3(BJ)'s orbitals in that basis, with their binding energies from PySCF's G₀W₀ (density-fitted, by analytic continuation), and with no level moved. Each estimates a band of the photoelectron spectrum, without spin–orbit coupling, though beyond about 20 eV a real band often breaks up into satellites. Levels that DFT puts deeper than 40 eV only keep DFT's energies, and are marked so. A level's make-up is Löwdin's, in the free atoms' orbitals. Each spin has levels of its own, which only roughly stand for the ion's multiplets.", "dipole_and_polarisability": "ωB97M-V without its VV10 term, in PySCF, with all electrons in x2c-TZVPPall and diffuse functions. The polarisability is the electronic part alone, from the dipole in small static fields."}, "checks_against_measurements": ["On 13 measured peak cross sections of main-group molecules (etchants, CO2 and halides of Si, Ga, Ge and Sn), BEB on Hartree–Fock's levels is off by a mean of 1.54 Å² (20.6%), and it misses the limits that were set beforehand (20% in values, 50% in their differences, and 85% of those with the right sign). Its mean signed error is -9.8%, and its largest is 3.71 Å². Its differences between related molecules are 38% off, and 10 of the 11 that are clearly not zero have the right sign. On those 13, BEB on G₀W₀'s levels is off by 22.7%, and misses the limits too. On 7 more (alcohols, oxides of nitrogen and C2H2), which are too few to judge, the two are off by 12.5% and 20.6%, or 16.1% and 19.5% with a rough value for SiMe4.", "The rates, and the cross sections away from the peak, aren't checked.", "On 240 measured photoelectron bands up to 20 eV, of 50 small closed-shell molecules with no metal (matched in order), G₀W₀ is off by a mean of 0.24 eV (1.6%) and at most 1.0 eV, which passes the limit of 3% that was set beforehand. On 58 measured first bands of closed shells, many with heavy atoms, G₀W₀ is off by a mean of 0.15 eV (1.3%) and at most 0.5 eV, which passes the limit of 3% that was set beforehand. Radicals' aren't checked.", "On 16 measured polarisabilities (of hydrides, halides, three metallocenes and OsO4), ωB97M-V is off by a mean of 0.31 Å³ (3.6%), which passes the limit of 6% that was set beforehand, as do its trends. It had no case like this one, so this counts as unchecked."], "vertical_ionisation_energy_eV": {"ωB97M-V": 8.22, "PBE0-D3(BJ)": 8.31, "r²SCAN-D4": 8.41, "B2GP-PLYP-D3(BJ)": 8.29, "CCSD(T)": 8.34}, "Hartree–Fock_orbitals_[binding_eV,kinetic_eV,electrons]": [[8.6, 12.6, 1, "moved to the ionisation energy"], [10.9, 34.0, 1], [11.4, 40.0, 1], [16.2, 40.2, 1], [17.3, 94.2, 2], [17.6, 42.5, 1], [17.7, 90.1, 4], [18.9, 84.6, 4], [21.8, 74.6, 4], [22.0, 60.9, 1], [22.2, 54.0, 1], [26.0, 76.0, 2], [44.0, 105.5, 4], [46.4, 91.9, 2], [312.2, 436.5, 2], [716.3, 1013.4, 6]], "BEB_cross_section_Å²": {"10 eV": 0.313, "12 eV": 0.717, "15 eV": 1.37, "20 eV": 2.38, "30 eV": 4.51, "50 eV": 6.58, "70 eV": 7.29, "100 eV": 7.44, "200 eV": 6.4, "500 eV": 4.06, "1000 eV": 2.55}, "its_peak": {"eV": 92, "Å²": 7.45}, "BEB_rate_coefficient_for_Maxwellian_electrons_m³_per_s": {"kT = 2 eV": {"value": 3.6e-16, "with_the_methods'_highest_and_lowest_ionisation_energies": [3.2e-16, 3.6e-16]}, "kT = 3 eV": {"value": 2.1e-15, "with_the_methods'_highest_and_lowest_ionisation_energies": [1.9e-15, 2.1e-15]}, "kT = 5 eV": {"value": 1e-14, "with_the_methods'_highest_and_lowest_ionisation_energies": [1e-14, 1e-14]}, "kT = 10 eV": {"value": 4.8e-14, "with_the_methods'_highest_and_lowest_ionisation_energies": [4.7e-14, 4.8e-14]}}, "on_G₀W₀'s_levels": {"G₀W₀_levels_[binding_eV,kinetic_eV,electrons,make-up]": [[8.3, 13.9, 1, "94% Ge 4p"], [10.6, 44.4, 1, "32% Ge 4p, 24% F 2p"], [10.9, 47.2, 1, "32% Ge 4p, 27% F 2p"], [14.9, 96.2, 2, "100% F 2p"], [15.3, 44.7, 1, "54% Ge 4s, 44% F 2p"], [15.5, 90.8, 4, "98% F 2p"], [16.1, 53.6, 1, "57% F 2p, 42% Ge 4s"], [16.5, 75.9, 1, "87% F 2p"], [16.5, 85.1, 3, "99% F 2p"], [19.6, 51.3, 1, "49% F 2p, 30% C 2p"], [19.6, 76.0, 4, "75% F 2p"], [19.8, 44.8, 1, "41% F 2p, 31% C 2p"], [23.1, 78.4, 2, "52% F 2p, 21% C 2s"], [37.8, 106.0, 4, "83% F 2s"], [40.2, 90.3, 2, "70% F 2s"], [285.7, 436.0, 2, "100% C 1s", "DFT's"], [674.5, 1012.8, 6, "100% F 1s", "DFT's"]], "BEB_cross_section_Å²": {"10 eV": 0.284, "12 eV": 0.705, "15 eV": 1.33, "20 eV": 2.72, "30 eV": 5.24, "50 eV": 7.57, "70 eV": 8.35, "100 eV": 8.49, "200 eV": 7.27, "500 eV": 4.59, "1000 eV": 2.87}, "its_peak": {"eV": 90, "Å²": 8.51}, "BEB_rate_coefficient_for_Maxwellian_electrons_m³_per_s": {"kT = 2 eV": 3.5e-16, "kT = 3 eV": 2.1e-15, "kT = 5 eV": 1.1e-14, "kT = 10 eV": 5.5e-14}, "agreement": "Its first level, at 8.28 eV, is 1% above ωB97M-V's vertical ionisation energy without its spin–orbit shift. Its peak is 14% above that on Hartree–Fock's levels, and its rate at kT = 3 eV is 2% above theirs."}, "in_ωB97M-V": {"dipole_moment_D": 2.49, "mean_polarisability_Å³": 7.52}, "atoms_in_ωB97X-D3(BJ)_Å": "Ge 0.000 0.000 0.000; F -0.659 -0.720 -2.577; C -0.348 0.465 -1.974; F -1.386 1.300 -2.202; F 0.705 0.980 -2.647", "run_times": ["ωB97X-D3(BJ) relaxations of a neutral species, with its vibrations, and its single points in four functionals and with spin–orbit coupling, and its ions at that structure, its Hartree–Fock orbitals and its dipole in small fields, in PySCF (5 atoms): 565 s on 4 vCPUs (AMD EPYC).", "ωB97X-D3(BJ) single points of a neutral and its cation, with the neutral's Hartree–Fock orbitals and G0W0 levels, in PySCF (5 atoms): 51 s on 4 vCPUs (Intel Xeon)."]}